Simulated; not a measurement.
{"title": "HF breaking the Si–Si dimer bond of (*Si)₂(*SiH)SiH, with H₂O as the proton's relay, on Si(100)-(2×1), with one H on each dimer atom", "sort": "cleavage of a dimer bond", "process": "chemical etching, by neutral molecules or atoms in a vacuum, with no ions, light or solvent", "equation": "(*Si)₂(*SiH)SiH + HF(g) + H₂O(g) → (*Si)₂SiHF + *SiH₂ + H₂O(g)", "notation": "A star marks an atom that is bound to the rest of the solid, a dot a dangling bond, and (g) one molecule or atom in the gas.", "surface": "Si(100)-(2×1), with one H on each dimer atom.", "molecules": ["HF, hydrogen fluoride", "H₂O, water"], "series": [{"series": "A molecule breaks one of a surface atom's bonds (the proton's relay: H₂O; the surface: Si(100)-(2×1), with one H on each dimer atom; the site: 1; the bond: to *SiH (a dimer bond); the atom's end groups: H; the atom's bonds to the solid: 3)", "what_changes": "the etchant", "here": "HF"}, {"series": "A molecule breaks one of a surface atom's bonds (the etchant: HF; the surface: Si(100)-(2×1), with one H on each dimer atom; the site: 1; the bond: to *SiH (a dimer bond); the atom's end groups: H; the atom's bonds to the solid: 3)", "what_changes": "the proton's relay", "here": "H₂O"}, {"series": "A molecule breaks one of a surface atom's bonds (the etchant: HF; the proton's relay: H₂O; the surface: Si(100)-(2×1), with one H on each dimer atom; the site: 1; the atom's end groups: H; the atom's bonds to the solid: 3; the kind of bond: one to the solid)", "what_changes": "the bond", "here": "to *SiH (a dimer bond)"}, {"series": "A molecule breaks one of a surface atom's bonds (the etchant: HF; the proton's relay: H₂O; the surface: Si(100)-(2×1), with one H on each dimer atom; the site: 1; the bond: to *SiH (a dimer bond); the atom's bonds to the solid: 3)", "what_changes": "the atom's end groups", "here": "H"}, {"series": "A molecule breaks one of a surface atom's bonds (the etchant: HF; the proton's relay: H₂O; the atom's end groups: H; the atom's bonds to the solid: 3; the kind of bond: one to the solid)", "what_changes": "the surface and its site, and where an atom has unlike bonds the one that breaks", "here": "Si(100)-(2×1), with one H on each dimer atom; site 1; (*Si)₂(*SiH)SiH; bond to *SiH (a dimer bond)"}], "method": {"slab": "The slab was cut from the bulk crystal, with 7 atomic layers and an H-capped back. The lowest 2 layers and their H are held. For this record DFT relaxed all but the 32 held atoms of the slab's 80 (Si₅₆H₂₄), in a periodic cell of 10.87 by 10.87 Å at 90° (1.18 nm²) that is 27.5 Å high.", "dft": "Plane-wave PAW DFT, with a cutoff of 570 eV (around which the plane waves fade out), a 2×2 mesh of k-points shifted from Γ by 0.5 and 0.5 of a step, Gaussian smearing of 0.01 eV and a dipole correction. Each gas is one molecule in a box, at the same cutoff. Structures were converged on r²SCAN+rVV10's own forces, to 0.03 eV/Å unless a doubt says otherwise, by our optimiser, in which a learned potential only chooses the next point. Each energy is then a single point with a search for lower electronic states, magnetic ones included. The values in HSE06-D3(BJ), rev-vdW-DF2, RPBE and ωB97M-V are such single points on r²SCAN+rVV10's structures, and not those methods' own minima or saddles. RPBE has no dispersion term, so can put a state that dispersion binds, as it does a large adsorbed molecule, far too high.", "search": "Paths were searched with the potential PET-MAD (PET-MAD-S 1.6, learned from r²SCAN without spin), with D3(BJ) added. From 1 choice of reacting atoms it relaxed 186 poses with the bonds half made, tried to climb from 17 of them to saddles, and drove the bonds from 16 other starts, and found 12 paths, repeats included. 5 of the lowest paths were then tried in DFT. The record gives one that runs downhill from the gas if there is one, and otherwise the lowest, preferring those without side reactions. Each saddle has a negative curvature in DFT, and was followed down on both sides. A lower path, or another reaction altogether, may exist. Any barrier between the gas and the path's start wasn't searched for in DFT. Beside those counts, a second search from 28 new starts, with another learned potential, offered DFT two further paths. The lowest product was also sought by a second search, from new starts.", "clusters": "A value “on a cluster” is the slab's in ωB97M-V, plus the named method's less ωB97M-V's on H17FOSi9, which is cut from each structure around the reacting atoms, with H on its 12 cut bonds. A gas is its own cluster. Those runs are the DFT code's, all-electron and scalar-relativistic, with the functionals in x2c-TZVPPall with added diffuse functions, and with no counterpoise correction. CCSD(T) is on restricted Hartree–Fock orbitals, with a frozen core and frozen natural orbitals, in x2c-TZVPPall, and MP2 adds the step to x2c-QZVPPall with diffuse functions, without extrapolating. Whatever the cluster leaves out, such as most of a molecule's binding by dispersion, stays the hybrid's. As a test of the cut, the change from r²SCAN+rVV10 to ωB97M-V in the barrier differs by 0.03 eV between cluster and slab, or 2% of that value.", "zero_point_terms": "They are harmonic, from the vibrations of 13 atoms at and around the reacting bonds, with all the others held.", "warnings": "The optimiser's points go through the program's interface for dynamics, which can warn of a trajectory's energy whenever the search jumps to an unrelated structure. A real change of electronic state at a given structure shows against its single point, and is then listed as a doubt."}, "known_errors": ["Where 17 saddles from the same search were set against experiments, mostly for small molecules on silicon and metals, r²SCAN+rVV10's energy from the gas was off by 0.38 eV on average (70% of their mean size), and too low in 16. Against seven measured activation energies of eliminations from silanes, halodisilanes and germanes in the gas, r²SCAN+rVV10 with zero-point terms was off by 0.18 eV on average (8%), and missed our mark on the changes between like reactions (0.28 eV off, or about 100% of their mean size). On those molecules ωB97M-V (7%) and CCSD(T) (5%) met our marks. The highest step of one atom's removal didn't predict the measured activation energies of eight whole etches of Si and SiO₂, and missed our mark. Three of those, all by halogens or their atoms, had a stage for which no path to a stable product was found, and the other five were off by 0.8 eV on average (about 80%).", "In a random 44 steps with a whole barrier, a harder search from another seed moved that by a mean 0.04 eV (3%), and lowered no highest saddle by over 0.05 eV, but in two it found only a barrier 0.3 or 0.5 eV (5 or 48%) higher. Of eight with a partial or stray path, it lowered one by 1.05 eV (75% of those barriers' mean). Of 11 with no barrier, it gave a saddle in one. ", "Energies are electronic ones, extrapolated to no smearing, with no zero-point, thermal or entropy terms and no spin–orbit coupling. They hold for this slab and coverage, and the slab's size wasn't varied for this case."], "doubts": ["This is the flat monohydride, whereas a wafer that was last cleaned in HF is rougher and richer in H."], "reacting_bonds": {"mechanism_searched": "The reacting Si atom gains F, and the Si atom from which it parts gains H. The proton goes by way of H₂O, which takes it and gives up one of its own.", "site_and_mechanism": "by a relay", "bonds_to_form": ["Si49–F81", "O83–H82", "Si52–H84"], "bonds_to_break": ["F81–H82", "O83–H84", "Si49–Si52"]}, "outcome": "One saddle was found on the path.", "values": [{"quantity": "barrier", "definition": "The energy of the saddle less that of the path's start.", "eV": {"r²SCAN+rVV10": 1.26, "CCSD(T) on a cluster": 1.5, "HSE06-D3(BJ)": 1.27, "rev-vdW-DF2": 1.22, "RPBE": 1.56, "ωB97M-V": 1.36}, "agreement": "The slab's 4 methods with dispersion span 0.14 eV, or 11% of r²SCAN+rVV10's value.", "zero_point_term_to_add_eV": {"r²SCAN+rVV10": -0.02}}, {"quantity": "saddle's energy from the gas", "definition": "The energy of the saddle less that of the reactants apart. It's negative where the saddle lies below the gas's level.", "eV": {"r²SCAN+rVV10": 0.54, "CCSD(T) on a cluster": 0.88, "HSE06-D3(BJ)": 0.64, "rev-vdW-DF2": 0.58, "RPBE": 1.35, "ωB97M-V": 0.7}, "agreement": "The slab's 4 methods with dispersion agree on the sign, and span 0.16 eV, or 30% of r²SCAN+rVV10's value. RPBE, without dispersion, has the same sign as r²SCAN+rVV10.", "zero_point_term_to_add_eV": {"r²SCAN+rVV10": 0.13}}, {"quantity": "reverse barrier", "definition": "The energy of the saddle less that of the path's end.", "eV": {"r²SCAN+rVV10": 2.04, "CCSD(T) on a cluster": 2.34, "HSE06-D3(BJ)": 1.94, "rev-vdW-DF2": 1.94, "RPBE": 2.04, "ωB97M-V": 2.25}, "agreement": "The slab's 4 methods with dispersion span 0.31 eV, or 15% of r²SCAN+rVV10's value.", "zero_point_term_to_add_eV": {"r²SCAN+rVV10": 0.03}}, {"quantity": "adsorption energy", "definition": "The energy of the path's start less that of the reactants apart. It's negative where the gas binds, before it reacts. Only places near the reacting sites were searched.", "eV": {"r²SCAN+rVV10": -0.72, "HSE06-D3(BJ)": -0.63, "rev-vdW-DF2": -0.64, "RPBE": -0.2}, "zero_point_term_to_add_eV": {"r²SCAN+rVV10": 0.15}}, {"quantity": "reaction energy", "definition": "The energy of the products apart less that of the reactants apart. It's negative where the step releases energy. The surface after was relaxed from this path's end, and may not be in its lowest form.", "eV": {"r²SCAN+rVV10": -1.25, "CCSD(T) on a cluster": -1.21, "HSE06-D3(BJ)": -1.08, "rev-vdW-DF2": -1.15, "RPBE": -0.75, "ωB97M-V": -1.29}, "agreement": "The slab's 4 methods with dispersion agree on the sign, and span 0.21 eV, or 17% of r²SCAN+rVV10's value. RPBE, without dispersion, has the same sign as r²SCAN+rVV10.", "zero_point_term_to_add_eV": {"r²SCAN+rVV10": 0.03}}, {"quantity": "reaction energy before anything leaves", "definition": "The energy of the path's end less that of the reactants apart.", "eV": {"r²SCAN+rVV10": -1.51, "CCSD(T) on a cluster": -1.46, "HSE06-D3(BJ)": -1.3, "rev-vdW-DF2": -1.36, "RPBE": -0.69, "ωB97M-V": -1.55}, "agreement": "The slab's 4 methods with dispersion agree on the sign, and span 0.25 eV, or 17% of r²SCAN+rVV10's value. RPBE, without dispersion, has the same sign as r²SCAN+rVV10.", "zero_point_term_to_add_eV": {"r²SCAN+rVV10": 0.1}}, {"quantity": "desorption energy of what leaves", "definition": "The energy of the products apart less that of the path's end. It includes the surface's relaxation afterwards, and no barrier to it was searched for.", "eV": {"r²SCAN+rVV10": 0.25, "CCSD(T) on a cluster": 0.25, "HSE06-D3(BJ)": 0.21, "rev-vdW-DF2": 0.21, "RPBE": -0.07, "ωB97M-V": 0.26}, "agreement": "The slab's 4 methods with dispersion agree on the sign, and span 0.05 eV, or 20% of r²SCAN+rVV10's value. RPBE, without dispersion, has the opposite sign to r²SCAN+rVV10.", "zero_point_term_to_add_eV": {"r²SCAN+rVV10": -0.07}}], "rate_constants": {"about": "log₁₀ of rates in s⁻¹ over one saddle at one site, by harmonic transition-state theory. Each takes its method's energies, and r²SCAN+rVV10's quantum vibrations of the atoms that the zero-point terms cover, with those under 50 cm⁻¹ raised to that. The spread is that of the methods with dispersion. It isn't the whole error, since tunnelling, other paths, anharmonic motion and the other atoms' entropy are left out. None is given where a barrier is too low for the theory, or from a molecule that the method binds by under 3kT. They haven't been checked against measurements, and aren't rates of growth or etching.", "tables": [{"of": "From the path's start over the saddle. The molecule can desorb instead, so this doesn't rank gases by how readily they react.", "rates": [{"celsius": 25, "log10_per_second": {"r²SCAN+rVV10": -9.6, "CCSD(T) on a cluster": -13.7, "HSE06-D3(BJ)": -9.9, "rev-vdW-DF2": -9.0, "RPBE": null, "ωB97M-V": -11.4}, "spread_in_decades": 4.7}, {"celsius": 250, "log10_per_second": {"r²SCAN+rVV10": -0.9, "CCSD(T) on a cluster": -3.2, "HSE06-D3(BJ)": -1.1, "rev-vdW-DF2": -0.6, "RPBE": null, "ωB97M-V": -2.0}, "spread_in_decades": 2.6}, {"celsius": 600, "log10_per_second": {"r²SCAN+rVV10": 3.6, "CCSD(T) on a cluster": 2.2, "HSE06-D3(BJ)": 3.5, "rev-vdW-DF2": 3.8, "RPBE": null, "ωB97M-V": 3.0}, "spread_in_decades": 1.6}]}, {"of": "Backwards from the path's end over the saddle. The molecule can desorb instead, so this doesn't rank gases by how readily they react.", "rates": [{"celsius": 25, "log10_per_second": {"r²SCAN+rVV10": -23.4, "CCSD(T) on a cluster": -28.5, "HSE06-D3(BJ)": -21.7, "rev-vdW-DF2": -21.7, "RPBE": null, "ωB97M-V": -26.9}, "spread_in_decades": 6.8}, {"celsius": 250, "log10_per_second": {"r²SCAN+rVV10": -8.6, "CCSD(T) on a cluster": -11.5, "HSE06-D3(BJ)": -7.6, "rev-vdW-DF2": -7.6, "RPBE": null, "ωB97M-V": -10.6}, "spread_in_decades": 3.9}]}]}, "notes": ["A separate search over sites and conformers found no product of this equation alone that lies more than 0.05 eV below this path's."], "states": {"about": "All of these are r²SCAN+rVV10's, unless a key names another method. An atom's number is its place in the cell, and a bonded neighbour is any atom within about 1.3 times the sum of the covalent radii, which at a saddle can be a mere contact. Energies count from the surface before the step, with any arriving gas far away. An imaginary wavenumber is from DFT's curvature along a direction that the optimiser's model gave, so its size is a lower limit. Stiff vibrations are the harmonic ones above 1300 cm⁻¹, of the atoms around the reacting bonds alone. Bader's charges are left out where their basins were doubtful, and on a slab with covalent bonds between like atoms, where their signs can mislead. Löwdin's are on another scale, and are too positive by the electrons that their orbitals miss, as their mean shows. A slab's gap and edges are those of the whole thin slab at its k-points, surface states and underside included, so they aren't the material's own. Those points omit Γ, so they can overstate even the slab's gap, and serve only to compare states. Where a molecule has no bound empty level, its LUMO is a state of its box. The dipole is the whole cell's, and is positive where its positive end is on top.", "in_order": [{"state": "the surface before the step", "is": "a minimum", "lengths_Å": {"Si49–Si52": 2.41}, "stiff_vibrations_per_cm": [2154, 2161], "bonded_neighbours_Å": {"Si49": "H73 1.49, Si41 2.36, Si48 2.36, Si52 2.41", "Si52": "H76 1.49, Si43 2.36, Si44 2.36, Si49 2.41"}, "loewdin_charges_e": {"Si49": 0.15, "Si52": 0.15, "mean of all atoms": 0.04}, "gap_eV": {"r²SCAN+rVV10": 1.69, "HSE06-D3(BJ)": 2.12}, "band_edges_from_the_vacuum_eV": {"r²SCAN+rVV10": {"highest_filled": -5.24, "lowest_empty": -3.56}, "HSE06-D3(BJ)": {"highest_filled": -5.49, "lowest_empty": -3.37}}, "dipole_e_Å": 0.04}, {"state": "the first arriving gas", "is": "a molecule of HF", "lengths_Å": {"F81–H82": 0.92}, "stiff_vibrations_per_cm": [4095], "bonded_neighbours_Å": {"F81": "H82 0.92", "H82": "F81 0.92"}, "loewdin_charges_e": {"F81": -0.46, "H82": 0.53, "mean of all atoms": 0.04}, "homo_lumo_gap_eV": {"r²SCAN+rVV10": 9.73, "HSE06-D3(BJ)": 10.74}}, {"state": "the second arriving gas", "is": "a molecule of H₂O", "lengths_Å": {"O83–H84": 0.96}, "stiff_vibrations_per_cm": [1643, 3811, 3912], "bonded_neighbours_Å": {"O83": "H84 0.96, H85 0.96", "H84": "O83 0.96"}, "loewdin_charges_e": {"O83": -0.73, "H84": 0.43, "mean of all atoms": 0.04}, "homo_lumo_gap_eV": {"r²SCAN+rVV10": 7.22, "HSE06-D3(BJ)": 7.97}}, {"state": "the path's start", "is": "a minimum", "energy_eV": -0.72, "lengths_Å": {"Si49–F81": 3.3, "O83–H82": 1.61, "Si52–H84": 3.48, "F81–H82": 0.96, "O83–H84": 0.96, "Si49–Si52": 2.41}, "stiff_vibrations_per_cm": [1637, 2152, 2183, 3304, 3769, 3860], "bonded_neighbours_Å": {"Si49": "H73 1.49, Si48 2.36, Si41 2.36, Si52 2.41", "Si52": "H76 1.49, Si43 2.35, Si44 2.36, Si49 2.41", "F81": "H82 0.96", "H82": "F81 0.96", "O83": "H84 0.96, H85 0.96", "H84": "O83 0.96"}, "loewdin_charges_e": {"Si49": 0.18, "Si52": 0.17, "F81": -0.49, "H82": 0.47, "O83": -0.66, "H84": 0.43, "mean of all atoms": 0.04}, "gap_eV": {"r²SCAN+rVV10": 1.69, "HSE06-D3(BJ)": 2.12}, "dipole_e_Å": 0.01}, {"state": "the saddle", "is": "a saddle", "energy_eV": 0.54, "lengths_Å": {"Si49–F81": 1.69, "O83–H82": 1.02, "Si52–H84": 2.15, "F81–H82": 1.48, "O83–H84": 1.04, "Si49–Si52": 3.37}, "angles_deg": {"H82–F81–Si49": 129, "Si52–Si49–F81": 74, "F81–H82–O83": 166, "H84–O83–H82": 99, "O83–H84–Si52": 142, "Si49–Si52–H84": 82}, "imaginary_wavenumber_per_cm": 249, "stiff_vibrations_per_cm": [1607, 1638, 1884, 2107, 2474, 2832, 3437], "bonded_neighbours_Å": {"Si49": "H73 1.50, F81 1.69, Si41 2.33, Si48 2.35", "Si52": "H76 1.55, Si43 2.32, Si44 2.33", "F81": "Si49 1.69", "H82": "O83 1.02", "O83": "H85 0.98, H82 1.02, H84 1.04", "H84": "O83 1.04"}, "loewdin_charges_e": {"Si52": -0.25, "F81": -0.47, "H82": 0.44, "O83": -0.48, "H84": 0.39, "mean of all atoms": 0.04}, "gap_eV": {"r²SCAN+rVV10": 1.52, "HSE06-D3(BJ)": 1.91}, "dipole_e_Å": 0.39}, {"state": "the path's end", "is": "a minimum", "energy_eV": -1.51, "lengths_Å": {"Si49–F81": 1.62, "O83–H82": 0.96, "Si52–H84": 1.48, "F81–H82": 1.93, "O83–H84": 2.6, "Si49–Si52": 4.18}, "stiff_vibrations_per_cm": [1637, 2168, 2169, 2261, 3760, 3877], "bonded_neighbours_Å": {"Si49": "H73 1.49, F81 1.62, Si48 2.35, Si41 2.35", "Si52": "H84 1.48, H76 1.49, Si43 2.34, Si44 2.35", "F81": "Si49 1.62", "H82": "O83 0.96", "O83": "H85 0.96, H82 0.96", "H84": "Si52 1.48"}, "loewdin_charges_e": {"Si49": 0.78, "Si52": 0.28, "F81": -0.48, "H82": 0.41, "O83": -0.72, "H84": -0.05, "mean of all atoms": 0.04}, "gap_eV": {"r²SCAN+rVV10": 1.71, "HSE06-D3(BJ)": 2.15}, "dipole_e_Å": 0.08}, {"state": "the surface after the step", "is": "a minimum", "lengths_Å": {"Si49–F81": 1.61, "Si52–H84": 1.48, "Si49–Si52": 4.2}, "stiff_vibrations_per_cm": [2162, 2165, 2229], "bonded_neighbours_Å": {"Si49": "H73 1.49, F81 1.61, Si41 2.35, Si48 2.35", "Si52": "H84 1.48, H76 1.49, Si44 2.35, Si43 2.35", "F81": "Si49 1.61", "H84": "Si52 1.48"}, "loewdin_charges_e": {"Si49": 0.81, "Si52": 0.27, "F81": -0.48, "H84": -0.04, "mean of all atoms": 0.04}, "gap_eV": {"r²SCAN+rVV10": 1.71, "HSE06-D3(BJ)": 2.15}, "band_edges_from_the_vacuum_eV": {"r²SCAN+rVV10": {"highest_filled": -5.4, "lowest_empty": -3.68}, "HSE06-D3(BJ)": {"highest_filled": -5.65, "lowest_empty": -3.5}}, "dipole_e_Å": -0.07}, {"state": "the leaving gas", "is": "a molecule of H₂O", "lengths_Å": {"O83–H82": 0.96}, "stiff_vibrations_per_cm": [1642, 3812, 3913], "bonded_neighbours_Å": {"H82": "O83 0.96", "O83": "H82 0.96, H85 0.96"}, "loewdin_charges_e": {"H82": 0.43, "O83": -0.73, "mean of all atoms": 0.04}, "homo_lumo_gap_eV": {"r²SCAN+rVV10": 7.22, "HSE06-D3(BJ)": 7.97}}]}, "structures": {"about": "Positions in Å of the reacting groups and the atoms that hold them, with the vacuum along +z. The minima and saddles are r²SCAN+rVV10's. The slab is periodic in its plane, so two bonded atoms may be printed a cell apart.", "the path's start": "Si41 4.16 6.71 13.75; Si43 3.99 1.43 13.70; Si44 6.72 4.15 13.75; Si48 1.44 4.01 13.72; Si49 3.22 4.92 14.97; Si52 4.91 3.21 14.94; H73 2.81 5.28 16.35; H76 5.25 2.74 16.32; F81 5.52 5.35 17.28; H82 6.16 4.71 17.61; O83 7.24 3.62 18.06; H84 6.99 2.76 17.69; H85 8.08 3.83 17.65", "the saddle": "Si41 4.14 6.75 13.69; Si43 4.04 1.40 13.75; Si44 6.70 4.08 13.71; Si48 1.43 4.00 13.76; Si49 2.64 5.57 15.03; Si52 4.97 3.15 14.97; H73 1.58 6.58 15.38; H76 5.78 2.51 16.13; F81 3.12 5.36 16.63; H82 4.50 5.17 17.17; O83 5.40 4.81 17.48; H84 5.44 3.94 16.91; H85 6.11 5.38 17.10", "the path's end": "Si41 4.14 6.76 13.75; Si43 4.04 1.38 13.71; Si44 6.76 4.12 13.77; Si48 1.39 4.02 13.72; Si49 2.51 5.63 15.00; Si52 5.45 2.66 15.07; H73 1.49 6.66 15.37; H76 6.37 1.74 15.79; F81 3.00 5.08 16.45; H82 4.71 5.27 17.34; O83 5.67 5.32 17.42; H84 4.62 3.36 16.07; H85 5.83 6.05 18.02"}, "run_times": ["search for the step's paths with the learned potential PET-MAD and D3(BJ) (85 atoms): 5,008 s on 16 vCPUs (AMD EPYC).", "starts for a second search with the learned potential PET-MAD and D3(BJ) (85 atoms): 156 s on 8 vCPUs (AMD EPYC).", "searches for saddles and their ends with a learned potential, and not DFT (85 atoms): 30 s on one shared H100.", "single points on a second search's paths with the learned potential PET-MAD and D3(BJ) (85 atoms): 63 s on 4 vCPUs (AMD EPYC).", "r²SCAN+rVV10 relaxation, with the learned potential PET-MAD choosing the steps, 9 runs (80 to 85 atoms): 23 to 74 s each on 16 vCPUs (AMD EPYC, Intel Xeon).", "r²SCAN+rVV10 single point, with a search for lower electronic states, 12 runs (80 to 85 atoms): 57 to 131 s each on 16 vCPUs (AMD EPYC, Intel Xeon).", "r²SCAN+rVV10 relaxation of a molecule in the DFT code, with the learned potential PET-MAD choosing the steps, 3 runs (2 to 3 atoms): 11 to 21 s each on 8 vCPUs (AMD EPYC, Intel Xeon).", "r²SCAN+rVV10 single point of a molecule in the DFT code, with a search for lower electronic states, 3 runs (2 to 3 atoms): 12 to 35 s each on 8 vCPUs (AMD EPYC).", "r²SCAN+rVV10 search for saddles and their ends in the DFT code, with the learned potential PET-MAD choosing the steps (85 atoms): 832 s on 16 vCPUs (AMD EPYC).", "search for the lowest product with the learned potential PET-MAD and D3(BJ), 2 runs (82 to 85 atoms): 158 to 269 s each on 16 vCPUs (AMD EPYC, Intel Xeon).", "first guesses at the step's saddles with the learned potential PET-MAD and D3(BJ) (82 atoms): 202 s on 16 vCPUs (AMD EPYC).", "relaxations with a learned potential, and not DFT (82 atoms): 39 s on one shared H100.", "checks of the proposed structures with the learned potential PET-MAD and D3(BJ) (82 atoms): 15 s on 8 vCPUs (AMD EPYC).", "rev-vdW-DF2 single point of a molecule in the DFT code, with a search for lower electronic states, 3 runs (2 to 3 atoms): 9 to 25 s each on 8 vCPUs (AMD EPYC).", "RPBE single point of a molecule in the DFT code, with a search for lower electronic states, 3 runs (2 to 3 atoms): 6 to 17 s each on 8 vCPUs (AMD EPYC).", "HSE06-D3(BJ) single point of a molecule in the DFT code, with a search for lower electronic states, 3 runs (2 to 3 atoms): 12 to 28 s each on 8 vCPUs (AMD EPYC).", "ωB97M-V single point of a molecule in the DFT code, with a search for lower electronic states, 3 runs (2 to 3 atoms): 30 to 79 s each on 8 vCPUs (AMD EPYC).", "rev-vdW-DF2 single point, with a search for lower electronic states (80 atoms): 51 s on 16 vCPUs (AMD EPYC).", "RPBE single point, with a search for lower electronic states (80 atoms): 44 s on 16 vCPUs (AMD EPYC).", "HSE06-D3(BJ) single point, with a search for lower electronic states (80 atoms): 19 s on one H200.", "ωB97M-V single point, with a search for lower electronic states (80 atoms): 36 s on one H200.", "rev-vdW-DF2 single points on 4 structures in the DFT code, with a search for lower electronic states (85 atoms): 221 s on 16 vCPUs (AMD EPYC).", "RPBE single points on 4 structures in the DFT code, with a search for lower electronic states (85 atoms): 134 s on 16 vCPUs (AMD EPYC).", "HSE06-D3(BJ) single points on 4 structures in the DFT code, with a search for lower electronic states (85 atoms): 62 s on one H200.", "ωB97M-V single points on 4 structures in the DFT code, with a search for lower electronic states (85 atoms): 170 s on one H200.", "r²SCAN+rVV10 force constants by finite differences in the DFT code, 5 runs (80 to 85 atoms): 399 to 895 s each on 16 vCPUs (AMD EPYC).", "r²SCAN+rVV10 force constants by finite differences in the DFT code, 3 runs (2 to 3 atoms): 25 to 86 s each on 8 vCPUs (AMD EPYC).", "single points of a molecule or a capped cluster in HSE06-D3(BJ), ωB97M-V, r²SCAN+rVV10, in a triple-zeta basis, in the DFT code, 8 runs (2 to 28 atoms): 3 to 62 s each on 8 vCPUs (AMD EPYC, Intel Xeon).", "CCSD(T) of a molecule or a capped cluster in a triple-zeta basis, with MP2 in a quadruple-zeta one, in the DFT code, 5 runs (23 to 28 atoms): 95 to 260 s each on 32 vCPUs (AMD EPYC).", "CCSD(T) of a molecule or a capped cluster in a triple-zeta basis, with MP2 in a quadruple-zeta one, in the DFT code, 3 runs (2 to 3 atoms): 4 to 8 s each on 8 vCPUs (AMD EPYC)."]}